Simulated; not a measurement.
{"series": "A molecule parts over two of the surface's atoms (the etchant: HX; the proton's relay: none; the surface: bare α-Al₂O₃(1-102); the earlier steps: 1 × HX on one Al; the atoms to which its halves are drawn: Al and O)", "what_changes": "the halogen X", "about": "These values are gathered from the members' own records, and the series may have further members that aren't given here. A pair of members is compared in the methods that have both. The methods disagree on it if two put it in opposite orders, each by more than any stated margin, and it's otherwise too close to tell if one is within that margin. Signs are counted likewise. A percentage is null where the mean size is within the margin. Agreement between methods doesn't show that they're right.", "quantities": [{"quantity": "the reaction energy, in eV", "methods_and_checks": ["Plane-wave PAW DFT on slabs in VASP 6.6.1, with no zero-point terms. A learned potential proposed the structures, r²SCAN+rVV10 converged them, and any other method is a single point on those. This sort of step hasn't been checked against measurements. Where 17 saddles from the same search were set against experiments, mostly for small molecules on silicon and metals, r²SCAN+rVV10's energy from the gas was off by 0.38 eV on average (70% of their mean size), and too low in 16. These checks, and any counts of repeated searches, are from calculations in our DFT code, another code. The quickest 26 of 28 steps that were searched afresh in both codes had the same sort of outcome, though in one a search found only a part of the path. Their r²SCAN+rVV10 barriers and other energies differed by a mean 0.018 eV (under 2%), and by at most 0.05 eV but for two reaction energies (0.13 and 0.28 eV), whose searches probably found different products. The other 2 weren't compared. RPBE has no dispersion term, so can put a state that dispersion binds, as it does a large adsorbed molecule, far too high. The methods' agreement is therefore also counted without it."], "members": [{"member": "F", "note": "Its own record lists a doubt. In its product the new halogen also bridges to a second cation, Al134. It ends as *AlF–F + H (on 1 O), where F153 is shared with Al134.", "r²SCAN+rVV10": -1.18, "HSE06-D3(BJ)": -1.05, "rev-vdW-DF2": -1.01, "RPBE": -1.18}, {"member": "Cl", "note": "Other bonds changed too, so its value isn't this step's."}, {"member": "Br", "note": "It ends as *AlBr–Br + H (on 1 O), where Br153 is shared with Al134. It's to the lowest product found. The first search's product gives -0.59 eV in r²SCAN+rVV10. The lowest product also has O101–Al131, O121–Al131 and O126–Al131 parted, which its energy includes. The lowest product found is another form of *AlBr–Br + H (on 1 O). ", "r²SCAN+rVV10": -1.05, "HSE06-D3(BJ)": -1.12, "rev-vdW-DF2": -0.89, "RPBE": -0.67}], "agreement": {"margin": 0.03, "all methods but RPBE": {"on_each_member's_sign": {"agree": 2, "disagree": 0}, "on_each_pair's_order": {"agree": 0, "disagree": 1}}, "all methods": {"on_each_member's_sign": {"agree": 2, "disagree": 0}, "on_each_pair's_order": {"agree": 0, "disagree": 1}}, "HSE06-D3(BJ) against r²SCAN+rVV10": {"on_each_member's_sign": {"agree": 2, "disagree": 0}, "on_each_pair's_order": {"agree": 0, "disagree": 1}, "mean_difference": 0.03, "mean_absolute_difference_as_percent_of_the_mean_size": 9.0, "mean_absolute_difference_in_changes_between_members_as_percent_of_their_mean_size": 153.8}, "rev-vdW-DF2 against r²SCAN+rVV10": {"on_each_member's_sign": {"agree": 2, "disagree": 0}, "on_each_pair's_order": {"agree": 1, "disagree": 0}, "mean_difference": 0.165, "mean_absolute_difference_as_percent_of_the_mean_size": 14.8, "mean_absolute_difference_in_changes_between_members_as_percent_of_their_mean_size": 7.7}, "RPBE against r²SCAN+rVV10": {"on_each_member's_sign": {"agree": 2, "disagree": 0}, "on_each_pair's_order": {"agree": 1, "disagree": 0}, "mean_difference": 0.19, "mean_absolute_difference_as_percent_of_the_mean_size": 17.0, "mean_absolute_difference_in_changes_between_members_as_percent_of_their_mean_size": 292.3}}}]}